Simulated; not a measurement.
{"formula": "NiSnP", "space_group": "P2_1/c", "property": "optical response and colour of a metal", "method": {"name": "r²SCAN", "program": "dft", "known_error": "In our tests on 21 metals, its reflectance near 633 nm missed the measured one by 4 percentage points in the median, but by 19 to 28 in copper, TiN and AuAl₂, and in an earlier test by 38 in VN."}, "notes": ["The spectrum is that of independent particles, without local fields or spin–orbit coupling. The free electrons' damping isn't calculated, but taken as 0.1 eV. The transitions between bands are smeared by 0.1 eV, and their lifetimes, which would smooth peaks and dips, are left out.", "A reflectance is a flat surface's at normal incidence, and the colour is that of its mirror reflection in daylight. They and ε are means over polarisations. The film is free-standing and has that mean ε, and the sunlight is AM1.5G. The sphere is far smaller than the wavelength, and a value for a range is a mean over photon energy.", "The lowest plasmon is taken as the first energy at which ε₁ rises through zero with an ε₂ under 2, or under 5 if that zero is sharp. The strongest peak of energy loss can lie far higher. Over 8 eV ε₁ often grazes zero, so the plasmon can be many eV wide, and another zero could have counted. Its energy hasn't been tested against measurement.", "The remaining notes are on the crystal's structure and ground state.", "r²SCAN puts grey tin, the reference for Sn, about 0.1 eV per atom too far below white tin, the metal (against the real difference in Mehl et al., arXiv:2010.07168). So a metal's formation energy can be about 0.1 eV too high for each Sn atom, as our fit to measured intermetallics also finds, with a wide scatter. That changes its energy above the hull only where elemental Sn is a competing phase."], "values": {"unscreened_plasma_energy_of_free_electrons_eV": 2.11, "least_unscreened_plasma_energy_over_polarisations_eV": 1.68, "polarisation_of_plasmon_and_onset": "in the direction in which the crystal conducts best", "lowest_plasmon_eV": 17.85, "interband_onset_eV": null, "reflectance_percent": {"450 nm": 56, "550 nm": 58, "633 nm": 58, "650 nm": 58}, "permittivity_at_633_nm": {"ε1": 9.8, "ε2": 33}, "interband_ε2": {"0.5 eV": 20, "0.75 eV": 28, "1 eV": 29, "1.25 eV": 29, "1.5 eV": 36, "2 eV": 33, "3 eV": 24, "5 eV": 9.5}, "colour_CIELAB": {"L*": 81, "a*": 1, "b*": 1, "C*": 1}, "sunlight_absorbed_by_an_opaque_piece_percent": 43, "daylight_through_a_10_nm_film_percent": 14, "width_of_hyperbolic_range_eV": 0.0, "absorption_of_a_small_sphere_in_water_um2_per_um3": {"400 to 700 nm": 8.9, "700 to 1350 nm": 2.6}, "mean_interband_ε2_from_800_to_2500_nm": 29}, "structure": {"cell": {"a": 6.101, "b": 6.036, "c": 6.117, "beta": 116.81}, "sites": [["Ni", "4e", 0.1961, 0.0237, 0.2033], ["Sn", "4e", 0.342, 0.6311, 0.1442], ["P", "4e", 0.1499, 0.1394, 0.8377]], "relaxed_in": "r²SCAN", "starting_structure": "a calculated one from the Alexandria database"}, "ground_state": {"method": "r²SCAN", "program": "dft", "energy_above_hull_meV_per_atom": 33, "magnetic_order": "none"}, "notes_on_the_results": {"notes": ["The free electrons' plasma energy is 2.11 eV (2.7 at 14° from c, 1.9 at 13° from a and 1.7 along b). The plasmon is given for light polarised in the direction in which the crystal conducts best. That polarisation's ε₁ first rises through zero at 0.37 eV, but with an ε₂ of 29 that is too damped to count as a plasmon. The lowest zero that is sharp, or has little loss, is the plasmon at 17.85 eV.", "Up to 8 eV, the mean ε₂ of the transitions between bands has a local peak of 36 at 1.6 eV. For light polarised in the direction in which the crystal conducts best, the ε₂ of the transitions between bands is already over 1 at 0.3 eV, the lowest energy that is looked at, so no onset is given. A clear window, in which it stays under 1 just above the plasmon, is looked for only where the plasmon lies under 5 eV.", "At 633 nm, depending on the polarisation, the reflectance runs from 55 to 61%, a contrast of 6 points.", "The absorption of a small sphere of it in water has no strong, clear peak between 0.5 and 5 eV, but rises to 56 μm² per μm³ by 5 eV. The sphere's plasmon needs ε₁ near −3.5 and a small ε₂.", "From 2.68 eV to 3.21 eV, ε₁ is negative for one polarisation and positive for another, and that is the widest of several such stretches. But to count as hyperbolic it has to be larger in size than ε₂ in both, and no such range is 0.05 eV wide. Within that stretch it comes nearest at 3.01 eV, where ε is −3.6 + 25i along b and 3.4 + 25i nearly perpendicular to the ab plane."]}, "run_times": {"this_property": ["r²SCAN single point with independent-particle optics (12 atoms, 7×7×7 k-mesh, 155 bands, k·p interpolation between the k-points): 60 s on 16 vCPUs (AMD EPYC)."]}}